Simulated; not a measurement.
{"formula": "Y3Mg3Pd2Al", "space_group": "P-62m", "property": "optical response and colour of a metal", "method": {"name": "r²SCAN", "program": "dft", "known_error": "In our tests on 21 metals, its reflectance near 633 nm missed the measured one by 4 percentage points in the median, but by 19 to 28 in copper, TiN and AuAl₂, and in an earlier test by 38 in VN."}, "notes": ["The spectrum is that of independent particles, without local fields or spin–orbit coupling. The free electrons' damping isn't calculated, but taken as 0.1 eV. The transitions between bands are smeared by 0.1 eV, and their lifetimes, which would smooth peaks and dips, are left out.", "A reflectance is a flat surface's at normal incidence, and the colour is that of its mirror reflection in daylight. They and ε are means over polarisations. The film is free-standing and has that mean ε, and the sunlight is AM1.5G. The sphere is far smaller than the wavelength, and a value for a range is a mean over photon energy. The dip is the lowest clear local minimum from 390 to 750 nm, and its place is only rough.", "The lowest plasmon is taken as the first energy at which ε₁ rises through zero with an ε₂ under 2, or under 5 if that zero is sharp. The strongest peak of energy loss can lie far higher. Over 8 eV ε₁ often grazes zero, so the plasmon can be many eV wide, and another zero could have counted. Its energy hasn't been tested against measurement."], "values": {"unscreened_plasma_energy_of_free_electrons_eV": 3.82, "least_unscreened_plasma_energy_over_polarisations_eV": 2.66, "polarisation_of_plasmon_and_onset": "along c", "lowest_plasmon_eV": 12.05, "interband_onset_eV": null, "reflectance_percent": {"450 nm": 54, "550 nm": 64, "633 nm": 62, "650 nm": 61}, "permittivity_at_633_nm": {"ε1": -8.0, "ε2": 20}, "dip_in_reflectance": {"wavelength_nm": 430, "reflectance_percent": 50}, "interband_ε2": {"0.5 eV": 81, "0.75 eV": 48, "1 eV": 31, "1.25 eV": 27, "1.5 eV": 22, "2 eV": 19, "3 eV": 11, "5 eV": 5.9}, "plasmonic_quality_−ε1/ε2_at_633_nm": 0.4, "colour_CIELAB": {"L*": 83, "a*": -4, "b*": 7, "C*": 8}, "sunlight_absorbed_by_an_opaque_piece_percent": 35, "daylight_through_a_10_nm_film_percent": 27, "width_of_hyperbolic_range_eV": 0.0, "absorption_of_a_small_sphere_in_water_um2_per_um3": {"400 to 700 nm": 21, "700 to 1350 nm": 5.4}, "mean_interband_ε2_from_800_to_2500_nm": 38}, "structure": {"cell": {"a": 7.473, "c": 4.159}, "sites": [["Y", "3f", 0.42, 0, 0], ["Mg", "3g", 0.7506, 0, 0.5], ["Pd", "2d", "1/3", "2/3", 0.5], ["Al", "1a", 0, 0, 0]], "relaxed_in": "r²SCAN", "starting_structure": "a calculated one from the Open Quantum Materials Database"}, "ground_state": {"method": "r²SCAN", "program": "dft", "energy_above_hull_meV_per_atom": 59, "magnetic_order": "none"}, "notes_on_the_results": {"notes": ["The free electrons' plasma energy is 3.82 eV (2.7 across c and 5.4 along c). The plasmon is given for light polarised along c, where the crystal conducts best. With the transitions between bands, the lowest plasmon lies at 12.05 eV, where that polarisation's ε₁ rises through zero and ε₂, with the free electrons' part, is 0.58.", "Up to 8 eV, the mean ε₂ of the transitions between bands has a local peak of 6.3 at 4.8 eV. For light polarised along c, the ε₂ of the transitions between bands is already over 1 at 0.3 eV, the lowest energy that is looked at, so no onset is given. A clear window, in which it stays under 1 just above the plasmon, is looked for only where the plasmon lies under 5 eV.", "At 633 nm, by axis, ε is −11 + 23i across c and −2.8 + 15i along c. Depending on the polarisation, it reflects 66% across c and 53% along c, a contrast of 13 points.", "Between 0.5 and 5 eV, a small sphere of it in water absorbs with its most prominent peak at 4.32 eV, where its cross-section for each volume is 82 μm² per μm³ and ε is −2.2 + 5.1i for the polarisation that absorbs most. The sphere's plasmon needs ε₁ near −3.5 and a small ε₂."]}, "run_times": {"this_property": ["r²SCAN single point with independent-particle optics (9 atoms, 396 k-points, 135 bands, k·p interpolation between the k-points): 50 s on 4 vCPUs (AMD EPYC)."]}}